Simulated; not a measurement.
{"formula": "NbCo4Ni", "space_group": "F-43m", "property": "optical response and colour of a metal", "method": {"name": "r²SCAN", "program": "dft", "known_error": "In our tests on 21 metals, its reflectance near 633 nm missed the measured one by 4 percentage points in the median, but by 19 to 28 in copper, TiN and AuAl₂, and in an earlier test by 38 in VN."}, "notes": ["The spectrum is that of independent particles, without local fields or spin–orbit coupling. The free electrons' damping isn't calculated, but taken as 0.1 eV. The transitions between bands are smeared by 0.1 eV, and their lifetimes, which would smooth peaks and dips, are left out.", "A reflectance is a flat surface's at normal incidence, and the colour is that of its mirror reflection in daylight. They and ε are means over polarisations. The film is free-standing and has that mean ε, and the sunlight is AM1.5G. The sphere is far smaller than the wavelength, and a value for a range is a mean over photon energy. The dip is the lowest clear local minimum from 390 to 750 nm, and its place is only rough.", "These are the figures of the magnetic order that is given, and can change much with that order. The plasma energy and colour can be far off if the moments are false.", "The lowest plasmon is taken as the first energy at which ε₁ rises through zero with an ε₂ under 2, or under 5 if that zero is sharp. The strongest peak of energy loss can lie far higher. Over 8 eV ε₁ often grazes zero, so the plasmon can be many eV wide, and another zero could have counted. Its energy hasn't been tested against measurement.", "The remaining notes are on the crystal's structure and ground state.", "r²SCAN puts the magnetic metals Cr, Fe and Co too low in energy beside many of their compounds, so one that has been made can seem unstable, most of all where that element is among its competing phases.", "r²SCAN can give a metal moments that are too large, or that the real one lacks, and can choose the wrong order."], "values": {"unscreened_plasma_energy_of_free_electrons_eV": 3.57, "lowest_plasmon_eV": 9.58, "interband_onset_eV": null, "reflectance_percent": {"450 nm": 54, "550 nm": 62, "633 nm": 56, "650 nm": 55}, "permittivity_at_633_nm": {"ε1": 5.2, "ε2": 27}, "dip_in_reflectance": {"wavelength_nm": 470, "reflectance_percent": 52}, "interband_ε2": {"0.5 eV": 68, "0.75 eV": 75, "1 eV": 60, "1.25 eV": 50, "1.5 eV": 35, "2 eV": 30, "3 eV": 23, "5 eV": 7.3}, "colour_CIELAB": {"L*": 82, "a*": -3, "b*": 5, "C*": 6}, "sunlight_absorbed_by_an_opaque_piece_percent": 37, "daylight_through_a_10_nm_film_percent": 16, "absorption_of_a_small_sphere_in_water_um2_per_um3": {"400 to 700 nm": 11, "700 to 1350 nm": 3.7}, "mean_interband_ε2_from_800_to_2500_nm": 59}, "structure": {"cell": {"a": 6.603}, "sites": [["Nb", "4a", 0, 0, 0], ["Co", "16e", 0.6249, 0.6249, 0.6249], ["Ni", "4c", 0.25, 0.25, 0.25]], "relaxed_in": "r²SCAN", "starting_structure": "a calculated one from the Alexandria database"}, "ground_state": {"method": "r²SCAN", "program": "dft", "energy_above_hull_meV_per_atom": 80, "magnetic_order": "ferrimagnetic"}, "notes_on_the_results": {"notes": ["The mean ε₁ first rises through zero at 0.50 eV, but with an ε₂ of 78 that is too damped to count as a plasmon. The lowest zero that is sharp, or has little loss, is the plasmon at 9.58 eV.", "The mean ε₂ of the transitions between bands is already over 1 at 0.3 eV, the lowest energy that is looked at, so no onset is given. A clear window, in which it stays under 1 just above the plasmon, is looked for only where the plasmon lies under 5 eV.", "Between 0.5 and 5 eV, a small sphere of it in water absorbs with its most prominent peak at 2.60 eV, where its cross-section for each volume is 15 μm² per μm³ and ε is −0.26 + 19i. By 5 eV that cross-section has risen further, to 66. The sphere's plasmon needs ε₁ near −3.5 and a small ε₂."]}, "run_times": {"this_property": ["r²SCAN single point with independent-particle optics (6 atoms, 12×12×12 k-mesh, 107 bands, k·p interpolation between the k-points, spin-polarised): 3.4 min on 4 vCPUs (Intel Xeon)."]}}